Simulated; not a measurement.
{"material": "amorphous Si₆₅Ge₂₆P₉ oxide", "family": "silicate glasses and oxynitrides", "design": {"base": "Si", "second": "Ge", "second_percent": 26, "third": "P", "third_percent": 9, "fourth": null, "fourth_percent": 0, "nitrogen": 0}, "nominal_atomic_percent": {"Ge": 8.54, "O": 67.16, "P": 2.96, "Si": 21.35}, "method": "One cell of this glass, which learned potentials quenched from the melt and DFT then relaxed. One cell's values scatter about the glass's. Springs kept the hot anions from pairing. So fast a quench leaves more disorder than a real glass has, and the composition may really crystallise or unmix. VASP then calculated the cells in r²SCAN+rVV10 at one k-point, without spin. A cell counts as relaxed if no force is over 0.15 eV/Å. A learned potential proposes how the ions follow a strain or a field, and directions in which it slides are pinned. That can leave one cell's modulus a fifth too high. The moduli are Voigt's averages, an upper bound. Neighbours are counted within 1.32 times the cation's usual distance to its three nearest anions, and their means are over the cations. The mean bond length averages each kind of bond's median. The formation energy is from the elements' crystals and molecules, whose runs had their own cutoff and k-meshes, with no correction. The electrons' responses are plain r²SCAN's. The spectrum is of independent electrons on a finer mesh, with the empty bands raised by HSE06's shift. Tauc's line is fitted where α is 30,000 to 100,000 per cm, and no gap is given where it ends well below the cells' lowest transitions. The index is at 633 nm, from ε∞ in a finite field, with that spectrum's dispersion.", "check_against_measurements": {"summary": "Against measurements on dense films and bulk glasses of oxides and oxynitrides, this method's mean error, and its root-mean-square error in a change, were: density 1% low and 5% (45 cases); Young's modulus 18% low and 21% (29 cases); index 1% high and 3% (34 cases); dielectric constant κ 3% low and 37% (76 cases); Tauc gap 13% low and 23% (31 cases, and 1 with no value). Over amorphous materials of all sorts, they were 1% high and 2% for 50 bond lengths, and 1% high and 13% for 53 coordination numbers. No formation energy or thermal conductivity was compared.", "properties": {"density": {"bar": "met", "least_change_taken_as_resolved": "12%"}, "Young's modulus": {"bar": "missed, with an error in a change of 21% (23% among films), against a bar of 11% and 64% for predicting no change", "least_change_taken_as_resolved": "26%"}, "refractive index": {"bar": "missed, with an error in a change of 4.1% among films, against a bar of 3.5% and 19% for predicting no change", "least_change_taken_as_resolved": "7%"}, "dielectric constant κ": {"bar": "missed, with an error in a change of 37% (45% among films), against a bar of 15% and 90% for predicting no change", "least_change_taken_as_resolved": "57%"}, "Tauc gap": {"bar": "missed, with an error in a change of 23%, against a bar of 9% and 39% for predicting no change", "least_change_taken_as_resolved": "26%"}, "mean bond length": {"bar": "missed, with an error in a change of 2.7% among films, against a bar of 2% and 22% for predicting no change", "least_change_taken_as_resolved": "4%"}, "mean coordination number": {"bar": "missed, with an error in a change of 13% (15% among films), against a bar of 10% and 69% for predicting no change", "least_change_taken_as_resolved": "17%"}}}, "atoms_in_the_cell": {"Ge": 8, "O": 68, "P": 4, "Si": 21}, "density_g_per_cm3": 2.672, "youngs_modulus_gpa": 65.674, "mean_coordination": 4.03, "mean_bond_length_angstrom": 1.643, "formation_energy_ev_per_atom": -2.575, "static_dielectric_constant": 4.401, "refractive_index": 1.516, "tauc_gap_ev": 6.607, "bulk_modulus_gpa": 42.101, "shear_modulus_gpa": 26.481, "electronic_dielectric_constant": 2.271, "hse06_gap_between_levels_at_gamma_ev": 4.65, "failures": [], "structure_from_the_learned_potential": {"cubic_cell_side_angstrom": 11.426, "positions_angstrom": {"Ge": [[0.605, 1.557, 0.317], [8.127, 0.739, 11.028], [1.11, 5.577, 9.369], [0.044, 2.369, 3.281], [4.157, 5.891, 8.582], [7.734, 10.157, 3.385], [9.077, 6.585, 0.774], [3.54, 2.139, 1.361]], "O": [[8.119, 1.442, 9.424], [8.664, 5.964, 8.281], [2.889, 5.543, 9.675], [4.392, 2.683, 6.943], [8.189, 8.446, 9.087], [8.983, 1.708, 0.79], [6.499, 0.774, 0.232], [4.544, 1.326, 2.489], [11.171, 9.029, 10.691], [1.175, 8.497, 3.279], [0.481, 0.971, 4.187], [2.169, 1.142, 1.001], [7.184, 1.964, 2.837], [5.485, 1.223, 9.256], [11.235, 11.411, 0.147], [6.031, 9.366, 5.935], [8.569, 10.524, 10.744], [5.463, 1.709, 4.844], [3.729, 8.798, 10.508], [6.8, 2.725, 7.547], [5.232, 4.489, 8.384], [5.219, 7.072, 9.291], [1.359, 5.603, 5.731], [5.719, 6.381, 2.797], [1.025, 5.093, 11.178], [9.228, 8.213, 6.789], [0.123, 2.667, 1.565], [6.779, 7.231, 7.121], [11.24, 11.006, 9.083], [4.439, 2.423, 11.339], [2.828, 1.428, 5.243], [11.125, 9.174, 5.301], [9.712, 2.325, 3.365], [6.905, 11.424, 7.477], [1.361, 3.517, 3.876], [9.806, 3.788, 9.337], [7.229, 8.723, 2.535], [8.216, 6.248, 2.25], [1.679, 7.457, 0.876], [10.701, 6.459, 1.321], [1.334, 5.466, 2.386], [0.467, 2.253, 10.2], [4.468, 11.414, 6.622], [3.038, 3.705, 1.976], [4.168, 11.257, 11.12], [8.785, 11.286, 2.542], [5.931, 4.487, 5.914], [6.323, 9.049, 10.716], [2.028, 10.367, 4.802], [3.524, 7.662, 2.789], [1.799, 10.552, 10.381], [2.024, 8.022, 5.896], [6.226, 11.022, 3.538], [8.675, 5.49, 10.917], [3.384, 5.236, 3.831], [3.472, 6.313, 7.01], [8.603, 9.877, 4.848], [1.268, 6.86, 7.994], [8.634, 8.175, 0.294], [4.819, 7.228, 5.067], [9.898, 10.86, 6.884], [0.823, 4.076, 8.438], [0.968, 0.266, 6.747], [10.727, 1.85, 7.88], [7.36, 7.304, 4.629], [5.153, 9.602, 8.41], [10.876, 6.242, 9.606], [2.713, 9.737, 1.361]], "P": [[2.265, 4.486, 3.061], [0.238, 10.37, 10.439], [5.619, 3.69, 7.092], [1.945, 6.6, 6.629]], "Si": [[5.124, 8.624, 9.708], [6.226, 7.751, 5.704], [7.147, 7.154, 3.03], [4.292, 1.426, 5.91], [5.152, 1.051, 10.812], [11.163, 3.002, 8.945], [3.096, 10.073, 11.251], [5.88, 1.166, 3.388], [9.528, 5.375, 9.523], [2.256, 8.356, 2.083], [7.948, 9.034, 10.564], [4.366, 6.613, 3.65], [1.214, 8.961, 4.832], [8.675, 1.485, 2.399], [11.043, 0.286, 7.632], [6.867, 1.336, 8.403], [1.581, 0.411, 5.263], [5.653, 10.417, 7.11], [9.699, 9.517, 5.968], [8.238, 7.446, 7.819], [0.783, 6.115, 0.936]]}}, "structure_relaxed_by_dft": {"cubic_cell_side_angstrom": 11.398, "positions_angstrom": {"Ge": [[0.585, 1.553, 0.32], [8.123, 0.746, 10.997], [1.11, 5.557, 9.359], [0.035, 2.365, 3.291], [4.16, 5.874, 8.575], [7.701, 10.132, 3.359], [9.056, 6.564, 0.776], [3.525, 2.143, 1.35]], "O": [[8.129, 1.447, 9.387], [8.651, 5.938, 8.245], [2.892, 5.516, 9.665], [4.385, 2.695, 6.929], [8.169, 8.413, 9.071], [8.98, 1.723, 0.783], [6.494, 0.772, 0.227], [4.514, 1.322, 2.486], [11.151, 8.996, 10.655], [1.17, 8.461, 3.265], [0.476, 0.953, 4.18], [2.158, 1.139, 0.986], [7.155, 1.963, 2.818], [5.493, 1.232, 9.224], [11.187, 11.373, 0.157], [6.018, 9.348, 5.918], [8.565, 10.504, 10.7], [5.455, 1.709, 4.838], [3.713, 8.787, 10.474], [6.795, 2.732, 7.507], [5.248, 4.485, 8.366], [5.221, 7.056, 9.284], [1.361, 5.587, 5.72], [5.701, 6.337, 2.792], [1.026, 5.055, 11.163], [9.192, 8.191, 6.762], [0.121, 2.667, 1.574], [6.747, 7.212, 7.115], [11.198, 10.984, 9.071], [4.436, 2.438, 11.306], [2.815, 1.432, 5.233], [11.096, 9.145, 5.282], [9.678, 2.314, 3.372], [6.903, 0.004, 7.443], [1.36, 3.507, 3.877], [9.778, 3.773, 9.321], [7.194, 8.688, 2.523], [8.197, 6.218, 2.25], [1.682, 7.431, 0.86], [10.676, 6.44, 1.328], [1.327, 5.458, 2.396], [0.458, 2.233, 10.166], [4.451, 11.396, 6.618], [3.026, 3.709, 1.974], [4.157, 11.246, 11.088], [8.752, 11.257, 2.506], [5.909, 4.5, 5.892], [6.316, 9.039, 10.704], [2.04, 10.33, 4.783], [3.518, 7.631, 2.775], [1.784, 10.542, 10.36], [2.017, 7.996, 5.89], [6.193, 10.99, 3.528], [8.626, 5.483, 10.886], [3.368, 5.216, 3.838], [3.468, 6.294, 7.0], [8.575, 9.861, 4.823], [1.268, 6.838, 7.982], [8.632, 8.162, 0.304], [4.796, 7.211, 5.058], [9.864, 10.83, 6.864], [0.822, 4.067, 8.412], [0.974, 0.239, 6.739], [10.698, 1.844, 7.844], [7.337, 7.28, 4.623], [5.157, 9.585, 8.395], [10.845, 6.226, 9.605], [2.707, 9.722, 1.361]], "P": [[2.253, 4.476, 3.064], [0.227, 10.344, 10.418], [5.613, 3.695, 7.067], [1.946, 6.58, 6.62]], "Si": [[5.119, 8.611, 9.695], [6.202, 7.731, 5.695], [7.122, 7.12, 3.023], [4.278, 1.433, 5.897], [5.147, 1.064, 10.78], [11.132, 2.991, 8.914], [3.086, 10.063, 11.222], [5.856, 1.164, 3.376], [9.496, 5.359, 9.504], [2.254, 8.332, 2.068], [7.941, 9.015, 10.546], [4.35, 6.583, 3.645], [1.213, 8.932, 4.815], [8.649, 1.49, 2.388], [11.013, 0.278, 7.613], [6.874, 1.345, 8.369], [1.582, 0.399, 5.251], [5.643, 10.4, 7.091], [9.668, 9.494, 5.941], [8.213, 7.422, 7.799], [0.784, 6.091, 0.938]]}}, "run_times": ["melt and quench on the learned potential PET-MAD-S 1.6 (with VASP's single points, to correct its pressure), 6 runs (97 to 101 atoms): 6,385 to 9,418 s each on 4 vCPUs (AMD EPYC).", "r²SCAN+rVV10 relaxation in VASP, 6 runs (97 to 101 atoms): 367 to 2,192 s each on 16 vCPUs (AMD EPYC, Intel Xeon).", "r²SCAN response to a field in VASP, 4 runs (97 to 101 atoms): 1,136 to 2,696 s each on 16 vCPUs (AMD EPYC, Intel Xeon).", "r²SCAN response to a field in VASP (again, by damped steps, as the Born charges had missed their sum rule), 2 runs (97 to 100 atoms): 1,419 to 2,078 s each on 16 vCPUs (AMD EPYC, Intel Xeon).", "r²SCAN+rVV10 force constants in VASP, 4 runs (97 to 101 atoms): 908 to 1,862 s each on 16 vCPUs (AMD EPYC, Intel Xeon).", "r²SCAN+rVV10 elastic constants in VASP, 6 runs (97 to 101 atoms): 1,171 to 2,828 s each on 16 vCPUs (AMD EPYC).", "HSE06 levels in VASP, 4 runs (97 to 101 atoms): 108 to 306 s each on 16 vCPUs (AMD EPYC).", "r²SCAN optical spectrum in VASP, 4 runs (97 to 101 atoms): 426 to 684 s each on 16 vCPUs (AMD EPYC)."]}